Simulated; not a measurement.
{"formula": "TlSbP2Se6", "space_group": "P2_1", "property": "infrared spectrum", "method": {"name": "r²SCAN+rVV10, from the harmonic vibrations at Γ and the Born charges, with the response to a field in r²SCAN", "program": "dft", "known_error": "In our tests of r²SCAN on 200 measured infrared and Raman lines of 41 crystals, half of the frequencies were within 1.6% and nine in ten within 7%, soft ones worst, but no intensity was compared with a measurement."}, "notes": ["By symmetry, the optical modes are 29A + 28B, seen in both Raman and infrared spectra.", "Only a few kinds of bond are examined in naming a mode's motion, so it may also stretch others.", "The lines are at their harmonic, transverse frequencies. Stability away from Γ wasn't calculated. Intensities are areas, averaged over directions and for a mole of the formula as it's written. A relative one has the largest as 100. Brackets give the direction of the field that is absorbed. Only the main shares of the kinetic energy are given.", "The values leave out spin–orbit coupling.", "The remaining notes are on the crystal's structure and ground state.", "The gap in r²SCAN+rVV10 is typically 20 to 30% too narrow, by our tests."], "structure": {"cell": {"a": 6.867, "b": 7.917, "c": 9.946, "beta": 90.57}, "sites": [["Tl", "2a", 0.1873, 0, 0.0028], ["Sb", "2a", 0.3176, 0.7172, 0.4847], ["P", "2a", 0.1943, 0.2945, 0.3213], ["P", "2a", 0.3017, 0.5068, 0.1902], ["Se", "2a", 0.0768, 0.7011, 0.7634], ["Se", "2a", 0.086, 0.7041, 0.2254], ["Se", "2a", 0.1533, 0.4147, 0.5238], ["Se", "2a", 0.3394, 0.4115, 0.9924], ["Se", "2a", 0.4214, 0.0967, 0.3208], ["Se", "2a", 0.4315, 0.0873, 0.6967]], "relaxed_in": "r²SCAN+rVV10", "starting_structure": "a calculated one from the Materials Project"}, "values": {"infrared_active_lines": 57, "strongest_line_cm-1": 506, "its_intensity_km_per_mol": 354, "total_intensity_km_per_mol": 2356, "highest_polar_longitudinal_frequency_cm-1": 514, "lines": [{"frequency_cm-1": 32, "symmetry": "A (∥ b)", "relative_intensity": 1, "raman_active": true, "kinetic_energy": "Tl 61%, Se 27%"}, {"frequency_cm-1": 34, "symmetry": "B (⊥ b)", "relative_intensity": 2, "raman_active": true, "kinetic_energy": "Tl 63%, Se 29%"}, {"frequency_cm-1": 35, "symmetry": "A (∥ b)", "relative_intensity": 0, "raman_active": true, "kinetic_energy": "Tl 88%"}, {"frequency_cm-1": 37, "symmetry": "A (∥ b)", "relative_intensity": 2, "raman_active": true, "kinetic_energy": "Tl 82%"}, {"frequency_cm-1": 39, "symmetry": "B (⊥ b)", "relative_intensity": 4, "raman_active": true, "kinetic_energy": "Tl 70%, Se 25%"}, {"frequency_cm-1": 46, "symmetry": "A (∥ b)", "relative_intensity": 0, "raman_active": true, "kinetic_energy": "Sb 49%, Se 43%"}, {"frequency_cm-1": 46, "symmetry": "B (⊥ b)", "relative_intensity": 18, "raman_active": true, "kinetic_energy": "Tl 51%, Se 39%"}, {"frequency_cm-1": 51, "symmetry": "B (⊥ b)", "relative_intensity": 14, "raman_active": true, "kinetic_energy": "Se 56%, Sb 24%, Tl 16%"}, {"frequency_cm-1": 52, "symmetry": "A (∥ b)", "relative_intensity": 1, "raman_active": true, "kinetic_energy": "Se 48%, Sb 41%"}, {"frequency_cm-1": 54, "symmetry": "B (⊥ b)", "relative_intensity": 10, "raman_active": true, "kinetic_energy": "Se 60%, Tl 34%"}, {"frequency_cm-1": 59, "symmetry": "A (∥ b)", "relative_intensity": 1, "raman_active": true, "kinetic_energy": "Se 74%, Sb 17%", "motion": "turns P₂Se₆ groups"}, {"frequency_cm-1": 62, "symmetry": "B (⊥ b)", "relative_intensity": 5, "raman_active": true, "kinetic_energy": "Se 70%, Sb 21%"}, {"frequency_cm-1": 63, "symmetry": "B (⊥ b)", "relative_intensity": 13, "raman_active": true, "kinetic_energy": "Se 79%"}, {"frequency_cm-1": 64, "symmetry": "A (∥ b)", "relative_intensity": 3, "raman_active": true, "kinetic_energy": "Se 74%", "motion": "shifts P₂Se₆ groups"}, {"frequency_cm-1": 69, "symmetry": "A (∥ b)", "relative_intensity": 2, "raman_active": true, "kinetic_energy": "Se 89%"}, {"frequency_cm-1": 75, "symmetry": "A (∥ b)", "relative_intensity": 0, "raman_active": true, "kinetic_energy": "Se 74%, Sb 20%"}, {"frequency_cm-1": 79, "symmetry": "A (∥ b)", "relative_intensity": 5, "raman_active": true, "kinetic_energy": "Se 88%", "motion": "bends P₂Se₆ groups"}, {"frequency_cm-1": 82, "symmetry": "B (⊥ b)", "relative_intensity": 35, "raman_active": true, "kinetic_energy": "Sb 49%, Se 46%"}, {"frequency_cm-1": 82, "symmetry": "B (⊥ b)", "relative_intensity": 4, "raman_active": true, "kinetic_energy": "Se 92%"}, {"frequency_cm-1": 89, "symmetry": "A (∥ b)", "relative_intensity": 5, "raman_active": true, "kinetic_energy": "Se 80%", "motion": "bends P₂Se₆ groups"}, {"frequency_cm-1": 91, "symmetry": "B (⊥ b)", "relative_intensity": 2, "raman_active": true, "kinetic_energy": "Se 97%", "motion": "bends P₂Se₆ groups"}, {"frequency_cm-1": 92, "symmetry": "B (⊥ b)", "relative_intensity": 4, "raman_active": true, "kinetic_energy": "Se 88%", "motion": "bends P₂Se₆ groups"}, {"frequency_cm-1": 95, "symmetry": "A (∥ b)", "relative_intensity": 3, "raman_active": true, "kinetic_energy": "Se 89%", "motion": "bends P₂Se₆ groups"}, {"frequency_cm-1": 100, "symmetry": "A (∥ b)", "relative_intensity": 2, "raman_active": true, "kinetic_energy": "Se 86%", "motion": "bends P₂Se₆ groups"}, {"frequency_cm-1": 101, "symmetry": "B (⊥ b)", "relative_intensity": 7, "raman_active": true, "kinetic_energy": "Se 84%", "motion": "bends P₂Se₆ groups"}, {"frequency_cm-1": 106, "symmetry": "B (⊥ b)", "relative_intensity": 28, "raman_active": true, "kinetic_energy": "Se 65%, Sb 32%", "motion": "bends P₂Se₆ groups"}, {"frequency_cm-1": 108, "symmetry": "A (∥ b)", "relative_intensity": 3, "raman_active": true, "kinetic_energy": "Se 77%, Sb 15%", "motion": "bends P₂Se₆ groups"}, {"frequency_cm-1": 108, "symmetry": "A (∥ b)", "relative_intensity": 0, "raman_active": true, "kinetic_energy": "Se 95%", "motion": "bends P₂Se₆ groups"}, {"frequency_cm-1": 118, "symmetry": "A (∥ b)", "relative_intensity": 8, "raman_active": true, "kinetic_energy": "Se 72%, Sb 21%", "motion": "bends P₂Se₆ groups"}, {"frequency_cm-1": 120, "symmetry": "B (⊥ b)", "relative_intensity": 0, "raman_active": true, "kinetic_energy": "Se 87%", "motion": "bends P₂Se₆ groups"}, {"frequency_cm-1": 129, "symmetry": "B (⊥ b)", "relative_intensity": 4, "raman_active": true, "kinetic_energy": "Se 85%", "motion": "bends P₂Se₆ groups"}, {"frequency_cm-1": 138, "symmetry": "B (⊥ b)", "relative_intensity": 19, "raman_active": true, "kinetic_energy": "Se 78%", "motion": "bends P₂Se₆ groups"}, {"frequency_cm-1": 141, "symmetry": "A (∥ b)", "relative_intensity": 0, "raman_active": true, "kinetic_energy": "Se 86%", "motion": "bends P₂Se₆ groups"}, {"frequency_cm-1": 143, "symmetry": "A (∥ b)", "relative_intensity": 0, "raman_active": true, "kinetic_energy": "Se 85%", "motion": "bends P₂Se₆ groups"}, {"frequency_cm-1": 146, "symmetry": "B (⊥ b)", "relative_intensity": 2, "raman_active": true, "kinetic_energy": "Se 86%", "motion": "bends P₂Se₆ groups"}, {"frequency_cm-1": 155, "symmetry": "A (∥ b)", "relative_intensity": 0, "raman_active": true, "kinetic_energy": "Se 80%, P 16%", "motion": "bends P₂Se₆ groups"}, {"frequency_cm-1": 158, "symmetry": "B (⊥ b)", "relative_intensity": 14, "raman_active": true, "kinetic_energy": "Se 74%, P 18%", "motion": "bends P₂Se₆ groups"}, {"frequency_cm-1": 165, "symmetry": "A (∥ b)", "relative_intensity": 5, "raman_active": true, "kinetic_energy": "Se 88%", "motion": "bends P₂Se₆ groups"}, {"frequency_cm-1": 168, "symmetry": "B (⊥ b)", "relative_intensity": 27, "raman_active": true, "kinetic_energy": "Se 82%", "motion": "bends P₂Se₆ groups"}, {"frequency_cm-1": 177, "symmetry": "A (∥ b)", "relative_intensity": 4, "raman_active": true, "kinetic_energy": "Se 83%", "motion": "bends P₂Se₆ groups"}, {"frequency_cm-1": 178, "symmetry": "B (⊥ b)", "relative_intensity": 17, "raman_active": true, "kinetic_energy": "Se 84%", "motion": "bends P₂Se₆ groups"}, {"frequency_cm-1": 195, "symmetry": "B (⊥ b)", "relative_intensity": 0, "raman_active": true, "kinetic_energy": "Se 74%, Sb 23%", "motion": "bends P₂Se₆ groups"}, {"frequency_cm-1": 196, "symmetry": "A (∥ b)", "relative_intensity": 25, "raman_active": true, "kinetic_energy": "Se 77%, Sb 18%", "motion": "bends P₂Se₆ groups"}, {"frequency_cm-1": 217, "symmetry": "B (⊥ b)", "relative_intensity": 1, "raman_active": true, "kinetic_energy": "Se 94%"}, {"frequency_cm-1": 217, "symmetry": "A (∥ b)", "relative_intensity": 0, "raman_active": true, "kinetic_energy": "Se 94%"}, {"frequency_cm-1": 291, "symmetry": "B (⊥ b)", "relative_intensity": 13, "raman_active": true, "kinetic_energy": "P 55%, Se 44%", "motion": "stretches P–Se symmetrically"}, {"frequency_cm-1": 291, "symmetry": "A (∥ b)", "relative_intensity": 19, "raman_active": true, "kinetic_energy": "P 56%, Se 42%", "motion": "stretches P–Se symmetrically"}, {"frequency_cm-1": 410, "symmetry": "A (∥ b)", "relative_intensity": 62, "raman_active": true, "kinetic_energy": "P 85%", "motion": "stretches P–Se antisymmetrically"}, {"frequency_cm-1": 420, "symmetry": "B (⊥ b)", "relative_intensity": 4, "raman_active": true, "kinetic_energy": "P 84%", "motion": "stretches P–Se antisymmetrically"}, {"frequency_cm-1": 427, "symmetry": "A (∥ b)", "relative_intensity": 8, "raman_active": true, "kinetic_energy": "P 81%, Se 18%", "motion": "stretches P–Se antisymmetrically"}, {"frequency_cm-1": 428, "symmetry": "B (⊥ b)", "relative_intensity": 53, "raman_active": true, "kinetic_energy": "P 82%, Se 18%", "motion": "stretches P–Se antisymmetrically"}, {"frequency_cm-1": 436, "symmetry": "B (⊥ b)", "relative_intensity": 46, "raman_active": true, "kinetic_energy": "P 86%", "motion": "stretches P–Se antisymmetrically"}, {"frequency_cm-1": 439, "symmetry": "A (∥ b)", "relative_intensity": 0, "raman_active": true, "kinetic_energy": "P 86%", "motion": "stretches P–Se antisymmetrically"}, {"frequency_cm-1": 460, "symmetry": "A (∥ b)", "relative_intensity": 1, "raman_active": true, "kinetic_energy": "P 90%", "motion": "stretches P–Se"}, {"frequency_cm-1": 462, "symmetry": "B (⊥ b)", "relative_intensity": 34, "raman_active": true, "kinetic_energy": "P 90%", "motion": "stretches P–Se"}, {"frequency_cm-1": 506, "symmetry": "B (⊥ b)", "relative_intensity": 100, "raman_active": true, "kinetic_energy": "P 84%, Se 15%", "motion": "stretches P–Se antisymmetrically"}, {"frequency_cm-1": 507, "symmetry": "A (∥ b)", "relative_intensity": 23, "raman_active": true, "kinetic_energy": "P 84%, Se 16%", "motion": "stretches P–Se antisymmetrically"}]}, "ground_state": {"method": "r²SCAN+rVV10", "program": "dft", "energy_above_hull_meV_per_atom": 0, "magnetic_order": "none"}, "notes_on_the_results": {"notes": ["The Born charges, as means over directions and each element's atoms, are 2.32 for Tl, 4.20 for Sb, 1.80 for P and −1.69 for Se. A line's dipole needn't follow from the mean Born charges, since their principal values run from 3.32 to 5.28 for Sb, from −0.07 to 3.57 for P and from −3.21 to −0.27 for Se."]}, "run_times": {"this_property": ["r²SCAN+rVV10 finite-difference Γ-point phonons with their ground state (20 atoms, 36 k-points): 5.2 min on 16 vCPUs (AMD EPYC).", "r²SCAN DFPT permittivity and Born charges with their ground state (20 atoms, 36 k-points, further k-points of its own for the field's response): 72 s on 16 vCPUs (AMD EPYC).", "Together these used 1.7 vCPU-hours."]}}